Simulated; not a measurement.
{"formula": "Na3PSe4", "space_group": "I-43m", "property": "surface energy and band edges", "of": {"face": "(3 1 0)", "termination": "half a plane of NaP, with Se at 0.69 Å beneath it as cut"}, "method": {"name": "r²SCAN on a slab", "program": "dft"}, "notes": ["The cut leaves half of one plane on each side, and a face that ends in a whole plane can have very different values.", "The cut breaks 21.3 Na–Se (2.98 to 3.59 Å) and 2.4 P–Se (2.22 Å) bonds per nm², for the two new faces together.", "The slab is bare and stoichiometric. A learned potential (PET-OMat) chose its cut and starting positions, from which r²SCAN relaxed it, with its middle held.", "The remaining notes are on the crystal's structure and ground state.", "The gap in r²SCAN is typically 20 to 30% too narrow, by our tests."], "caution": "Some of these results are doubtful; see the notes after them.", "structure": {"cell": {"a": 7.306}, "sites": [["Na", "6b", 0, 0.5, 0.5], ["P", "2a", 0, 0, 0], ["Se", "8c", 0.1758, 0.1758, 0.1758]], "relaxed_in": "r²SCAN", "starting_structure": "a calculated one from the Materials Project", "slab": {"atoms": 128, "thickness_A": 18.5, "surface_cell": {"a": 7.31, "b": 23.1, "gamma": 90.0}}}, "values": {"surface_energy_J_per_m2": null, "ionisation_energy_eV": null, "electron_affinity_eV": null}, "ground_state": {"method": "r²SCAN", "program": "dft", "energy_above_hull_meV_per_atom": 0, "magnetic_order": "none"}, "notes_on_the_results": {"notes": ["More than 3.5 Å below the face, neighbouring atoms move 0.5 Å against each other as the slab relaxes, so it may no longer be a piece of this crystal. So its figures are unreliable, and none is given as a value."], "on_the_method": {"known_error": "None applies, since it gives no value."}}, "run_times": {"this_property": ["The learned potential PET-OMat, first guess at the structure, which DFT may not use (8 atoms): 18 s on 4 vCPUs (AMD EPYC).", "The learned potential PET-OMat, screening and relaxations of candidate slabs, 3 runs (at most 128 atoms): from 62 s (1 face) to 5.5 min (8 faces) on 16 vCPUs (AMD EPYC), summing to 9.1 min.", "r²SCAN relaxation in a fixed cell, 9 runs (cell with vacuum): from 13 s (24 atoms, 9 k-points, 4 steps) to 4.8 min (128 atoms, 4 k-points, 12 steps) on 16 vCPUs (AMD EPYC), summing to 15 min.", "r²SCAN single point, 9 runs: from 10 s (8 atoms, 63 k-points) to 2.3 min (8 atoms, 1,160 k-points) on 4 vCPUs (AMD EPYC), summing to 6.1 min.", "r²SCAN single point, 10 runs (cell with vacuum): from 22 s (48 atoms, 6 k-points) to 3.6 min (64 atoms, 40 k-points) on 16 vCPUs (AMD EPYC), summing to 19 min.", "r²SCAN single point with band energies, 3 runs (cell with vacuum): from 23 s (40 atoms, 9 k-points, bands at 10 k-points) to 5.4 min (128 atoms, 8 k-points, bands at 10 k-points) on 16 vCPUs (AMD EPYC), summing to 7.7 min.", "r²SCAN single point with band energies, 2 runs (8 atoms, bands at 1 k-point): 5 s (4×4×4 k-mesh) and 6 s (32 k-points) on 4 vCPUs (AMD EPYC).", "HSE06 single point (8 atoms, 4×4×4 k-mesh): 15 s on 16 vCPUs (AMD EPYC).", "HSE06 single point, 2 runs (4 k-points, cell with vacuum): 29 s (24 atoms) and 94 s (48 atoms) on 16 vCPUs.", "Together these used 15 vCPU-hours.", "These runs were for 5 cuts of its faces together."]}}